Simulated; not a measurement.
{"formula": "V3Se4", "space_group": "C2/m", "property": "surface energy and work function", "of": {"face": "(4 0 -1)", "terminations": ["Se, with VSe (out of VSe2) at 1.90 Å and V at 2.75 Å beneath it as cut", "Se (out of VSe2), with V at 0.84 Å, Se at 1.40 Å and V at 2.41 Å beneath it as cut"]}, "method": {"name": "r²SCAN on a slab", "program": "dft", "known_error": "In our r²SCAN tests on four faces of Fe and Ni, work functions were 0.25 to 1.0 eV too low, and Fe's mean surface energy matched measurement; other magnets' are untested."}, "notes": ["The slab was started in the crystal's magnetic order, and no other was tried at the face.", "The surface stress is rough: in our test on one face of a metal, it went from 0.8 to 1.9 N/m with the mesh and the thickness.", "The moments are sizes, for each element's outermost atoms, however deep those lie. Each is within a sphere whose radius is about 0.4 of its atom's shortest bond, so a change in that bond at the face changes the value by that alone.", "The cut isn't flat, but goes round some atoms.", "The cut breaks 14.7 V–Se (2.55 to 2.66 Å) and 2.4 V–V (3.06 Å) bonds per nm², for the two new faces together.", "The slab's two sides differ, so its energy and stress are their means, and any pair of numbers is in the order of the terminations.", "The slab is bare and stoichiometric. A learned potential (PET-OMat) chose its cut and starting positions, from which r²SCAN relaxed it, with its middle held. A reconstruction may have been missed, and no other thickness was tried.", "The remaining notes are on the crystal's structure and ground state.", "r²SCAN can give a metal moments that are too large, or that the real one lacks, and can choose the wrong order.", "r²SCAN's large moments on V made several metals' volumes over 5% too large in our tests."], "caution": "The crystal's structure or ground state is in some doubt; see the notes after the results.", "values": {"mean_surface_energy_J_per_m2": 0.86, "work_function_eV": [5.44, 4.96], "mean_tensile_surface_stress_averaged_over_directions_N_per_m": 0.3, "outer_atoms_move_out_from_slab_middle_A": [{"Se": -0.38}, {"Se": -0.28}], "moment_within_spheres_of_topmost_atoms_μB": [{"V": 1.4}, {"V": 1.81}], "their_moment_within_spheres_in_the_crystal_μB": [{"V": 2.0}, {"V": 1.89}]}, "structure": {"cell": {"a": 13.31, "b": 3.6, "c": 6.352, "beta": 116.9}, "sites": [["V", "2a", 0, 0, 0], ["V", "4i", 0.2569, 0, 0.2913], ["Se", "4i", 0.1147, 0, 0.448], ["Se", "4i", 0.3647, 0, 0.0259]], "relaxed_in": "r²SCAN", "starting_structure": "a measured one from the Crystallography Open Database", "slab": {"atoms": 56, "thickness_A": 13.3, "surface_cell": {"a": 7.2, "b": 11.47, "gamma": 82.2}}}, "ground_state": {"method": "r²SCAN", "program": "dft", "energy_above_hull_meV_per_atom": 0, "magnetic_order": "antiferromagnetic"}, "notes_on_the_results": {"notes": ["The remaining notes are on the crystal's structure and ground state.", "Its volume ends 6% larger than in the measured structure from which it began, which is beyond the usual error.", "In its magnetic order, a distortion strains the crystal by up to 1.1% and shifts atoms by up to 0.04 Å, which is averaged out in the structure that is given.", "The ground state's bands, in r²SCAN, touch or overlap only slightly, and that functional can close a real gap."]}, "run_times": {"this_property": ["The learned potential PET-OMat, first guess at the structure, which DFT may not use (14 atoms): 7 s on 4 vCPUs (Intel Xeon).", "The learned potential PET-OMat, screening and relaxations of candidate slabs, 2 runs (at most 96 atoms): 1.7 min (1 face) and 3.4 min (14 faces) on 16 vCPUs.", "r²SCAN relaxation in a fixed cell (28 atoms, 36 k-points, spin-polarised, cell with vacuum, 5 steps): 4.5 min on 16 vCPUs (AMD EPYC).", "r²SCAN relaxation in a fixed cell (56 atoms, 24 k-points, spin-polarised, cell with vacuum, 6 steps): 90 min on 32 vCPUs (Intel Xeon).", "r²SCAN single point, 3 runs (spin-polarised): from 84 s (14 atoms, 800 k-points) to 2.6 min (14 atoms, 768 k-points) on 16 vCPUs, summing to 6.2 min.", "r²SCAN single point (56 atoms, 40 k-points, spin-polarised, cell with vacuum): 29 min on 32 vCPUs (Intel Xeon).", "r²SCAN single point with band energies (28 atoms, 64 k-points, bands at 20 k-points, spin-polarised, cell with vacuum): 3.8 min on 16 vCPUs (AMD EPYC).", "Together these used 69 vCPU-hours.", "These runs were for 2 cuts of its faces together."]}}